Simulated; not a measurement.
{"formula": "Sr2PH", "space_group": "P2_1/c", "property": "electric field gradients and quadrupole couplings", "method": {"name": "r²SCAN", "program": "dft", "known_error": "In our tests on 74 crystals, 83 quadrupole couplings of various elements lay typically 10% from the measured ones, and within 25% four times in five, though small ones can be far off."}, "notes": ["The gradients are for atoms at rest. Vzz is the tensor's principal value of largest size. A coupling is the size of eQVzz/h, for the isotope's tabulated quadrupole moment Q (Stone, IAEA, INDC(NDS)-0833, 2021). A site's number counts its element's sites in the structure's order.", "Our tests had no ²H.", "The remaining notes are on the crystal's structure and ground state.", "The gap in r²SCAN is typically 20 to 30% too narrow, by our tests."], "caution": "Some of these results are doubtful; see the notes after them.", "values": {"sites": {"Sr1": {"Vzz_1e21_V_per_m2": -5.61, "asymmetry": 0.43, "isotope": "87Sr", "quadrupole_coupling_size_MHz": 41.4, "highest_NQR_line_MHz": 6.79}, "Sr2": {"Vzz_1e21_V_per_m2": 4.32, "asymmetry": 0.62, "isotope": "87Sr", "quadrupole_coupling_size_MHz": 31.8, "highest_NQR_line_MHz": 5.14}, "P": {"Vzz_1e21_V_per_m2": -0.77, "asymmetry": 0.86}, "H": {"Vzz_1e21_V_per_m2": -0.102, "asymmetry": 0.78, "Vzz_axis": "at 89° to its shortest bond (to Sr)", "isotope": "2H", "quadrupole_coupling_size_MHz": 0.0071, "highest_NQR_line_MHz": 0.0067}}}, "structure": {"cell": {"a": 7.302, "b": 7.884, "c": 7.114, "beta": 103.63}, "sites": [["Sr", "4e", 0.0692, 0.1245, 0.2685], ["Sr", "4e", 0.4193, 0.7402, 0.4845], ["P", "4e", 0.2982, 0.0612, 0.6884], ["H", "4e", 0.1414, 0.6517, 0.631]], "relaxed_in": "r²SCAN", "starting_structure": "a calculated one from the Alexandria database"}, "ground_state": {"method": "r²SCAN", "program": "dft", "energy_above_hull_meV_per_atom": 0, "magnetic_order": "none"}, "notes_on_the_results": {"notes": ["Where the asymmetry is near 1, Vzz's sign and axis say little."]}, "run_times": {"this_property": ["r²SCAN single point with electric field gradients (16 atoms, 120 k-points): 8 s on 16 vCPUs (Intel Xeon)."]}}